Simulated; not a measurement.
{"formula": "RbCo2PdBr8", "space_group": "P-1", "property": "refractive index and optical absorption", "method": {"name": "r²SCAN+U+rVV10 by independent particles, moved to HSE06's gap, without excitons, local fields, phonons or spin–orbit coupling", "program": "dft", "known_error": "We have no test on magnets, and in our tests on 54 other crystals with direct gaps over 1.2 eV, it missed the refractive index measured below the gap by 3% on average."}, "notes": ["HSE06 can hold up moments and open a false gap in a compound that is really a metal, as many with one d electron or a mixed valence are.", "The onsets share the error of HSE06's gap. In our tests on 44 magnetic insulators of 3d metals, HSE06 missed the measured gap, mostly an edge of absorption, by 0.7 eV on average, and was usually too wide.", "Coordinates of k are in the reciprocal axes of the conventional cell.", "The remaining notes are on the crystal's structure and ground state.", "r²SCAN+U+rVV10 can choose the wrong magnetic order, or give one to a crystal that really has none."], "caution": "Some of these results are doubtful; see the notes after them.", "values": {"refractive_index_at_long_wavelengths": 2.37, "electronic_permittivity": 5.63, "refractive_index_at_589_nm": 2.43, "refractive_index_at_589_nm_by_polarisation": {"at 30° from c": 2.21, "at 46° from a": 2.42, "at 21° from b": 2.66}, "birefringence_at_long_wavelengths": 0.159, "birefringence_at_589_nm": 0.452, "abbe_number": null, "onset_of_direct_absorption_at_1_per_μm_eV": 1.16, "onset_above_band_gap_eV": 0.16, "onset_of_direct_absorption_at_10_per_μm_eV": 1.71, "direct_absorption_at_589_nm_per_μm": 17, "efficiency_of_an_ideal_solar_cell_0.5_μm_thick_by_direct_absorption_percent": 26.9}, "structure": {"cell": {"a": 6.423, "b": 6.448, "c": 10.018, "alpha": 72.07, "beta": 74.22, "gamma": 61.82}, "sites": [["Rb", "1a", 0, 0, 0], ["Co", "2i", 0.2465, 0.2301, 0.2712], ["Pd", "1h", 0.5, 0.5, 0.5], ["Br", "2i", 0.1345, 0.786, 0.6655], ["Br", "2i", 0.2215, 0.5721, 0.3418], ["Br", "2i", 0.3285, 0.3202, 0.0226], ["Br", "2i", 0.42, 0.1503, 0.6535]], "relaxed_in": "r²SCAN+U+rVV10 (U = 2.3 eV on Co)", "starting_structure": "a calculated one from the Alexandria database"}, "ground_state": {"method": "r²SCAN+U+rVV10", "program": "dft", "energy_above_hull_meV_per_atom": 92, "magnetic_order": "ferrimagnetic"}, "notes_on_the_results": {"notes": ["Every transition is moved up by 0.71 eV, which makes the least direct gap 1.15 eV, as in HSE06. The band gap in HSE06 is 1.01 eV, and without phonons nothing is absorbed between the two.", "The transition across r²SCAN+U+rVV10's least direct gap, at a point near k = (0.32, 0.18, −0.19), is weak: its Kane energy 2|p|²/m is 0.02 eV, as a mean over polarisations. No transition at that point up to 3.0 eV higher has a mean Kane energy of 1 eV.", "The polarisations' onsets lie close together: their spread, from where one reaches 1 per μm to where all do, is 0.06 eV.", "Up to 8 eV, the mean ε₂, smoothed by 0.1 eV, has peaks of 3.8 at 2.1 eV, 4.1 at 2.7 eV and 2.2 at 4.6 eV.", "Light of 589 nm lies above the direct gap, so the index there is the real part of a complex one, which we haven't tested and which can change fast with the wavelength. The mean index doesn't rise from 656 nm to 486, where it is 2.68 and 2.44, so it has no Abbe number.", "Sunlight (AM1.5G) offers 47.9 mA/cm² above the band gap of 1.01 eV, of which a film 500 nm thick on a mirror, with no reflection at its front, absorbs 41.0 by direct transitions. With only the radiative loss of a perfect absorber with that gap, a film's efficiency would be 26.9%. That is as uncertain as the absorption near the edge.", "The shift exceeds the gap that it corrects, so the strength of the absorption near the edge is uncertain. Where that absorption is strong, the index is uncertain too, even at long wavelengths. In a magnet one shift for all transitions is crude, and those within an ion's own shell, which colour many such crystals, are missing.", "The remaining notes are on the crystal's structure and ground state.", "The crystal's relaxation began in space group R-3 with 12 atoms in the primitive cell, and didn't keep that symmetry.", "The crystal has moments on Pd, which has no U, and in our tests on such compounds so narrow a gap in r²SCAN+U+rVV10 was typically a seventh of HSE06's."]}, "run_times": {"this_property": ["HSE06 single point with band energies (12 atoms, 24 k-points, bands at 7 k-points, spin-polarised): 67 s on 16 vCPUs (Intel Xeon).", "r²SCAN+U+rVV10 single point with independent-particle optics (12 atoms, 126 k-points, 138 bands, k·p interpolation between the k-points, spin-polarised): 2.2 min on 16 vCPUs (Intel Xeon).", "r²SCAN+U+rVV10 single point with independent-particle optics (12 atoms, 126 k-points, 1 k-point for the optics, 31 empty bands, spin-polarised): 1.9 min on 16 vCPUs (Intel Xeon).", "Together these used 82 vCPU-minutes."]}}